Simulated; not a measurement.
{"formula": "Mg7PtGe2", "space_group": "P3m1", "property": "electric field gradients and quadrupole couplings", "method": {"name": "r²SCAN", "program": "dft", "known_error": "These runs use's own PAW data, which differ from the ground state's."}, "notes": ["The gradients are for atoms at rest. Vzz is the tensor's principal value of largest size. A coupling is the size of eQVzz/h, for the isotope's tabulated quadrupole moment Q (Stone, IAEA, INDC(NDS)-0833, 2021). A site's number counts its element's sites in the structure's order.", "Spin–orbit coupling is left out, which can move the gradients at and beside Pt. In our tests it moved some heavy elements' by next to nothing, and Bi's in Bi₂Se₃ by over half.", "We haven't compared a gradient at Pt with measurement, so the known error doesn't cover it."], "structure": {"cell": {"a": 4.508, "c": 11.51}, "sites": [["Mg", "1a", 0, 0, 0], ["Mg", "1a", 0, 0, 0.2449], ["Mg", "1a", 0, 0, 0.5336], ["Mg", "1b", "1/3", "2/3", 0.36], ["Mg", "1b", "1/3", "2/3", 0.8661], ["Mg", "1c", "2/3", "1/3", 0.1289], ["Mg", "1c", "2/3", "1/3", 0.6942], ["Pt", "1b", "1/3", "2/3", 0.1156], ["Ge", "1a", 0, 0, 0.768], ["Ge", "1c", "2/3", "1/3", 0.4461]], "relaxed_in": "r²SCAN", "starting_structure": "a calculated one from the Alexandria database"}, "values": {"sites": {"Mg1": {"Vzz_1e21_V_per_m2": -0.65, "asymmetry": 0.0, "isotope": "25Mg", "quadrupole_coupling_size_MHz": 3.13, "highest_NQR_line_MHz": 0.938}, "Mg2": {"Vzz_1e21_V_per_m2": 0.81, "asymmetry": 0.0, "isotope": "25Mg", "quadrupole_coupling_size_MHz": 3.91, "highest_NQR_line_MHz": 1.17}, "Mg3": {"Vzz_1e21_V_per_m2": -0.79, "asymmetry": 0.0, "isotope": "25Mg", "quadrupole_coupling_size_MHz": 3.82, "highest_NQR_line_MHz": 1.14}, "Mg4": {"Vzz_1e21_V_per_m2": -0.92, "asymmetry": 0.0, "isotope": "25Mg", "quadrupole_coupling_size_MHz": 4.44, "highest_NQR_line_MHz": 1.33}, "Mg5": {"Vzz_1e21_V_per_m2": -1.04, "asymmetry": 0.0, "isotope": "25Mg", "quadrupole_coupling_size_MHz": 5.0, "highest_NQR_line_MHz": 1.5}, "Mg6": {"Vzz_1e21_V_per_m2": 3.09, "asymmetry": 0.0, "isotope": "25Mg", "quadrupole_coupling_size_MHz": 14.9, "highest_NQR_line_MHz": 4.47}, "Mg7": {"Vzz_1e21_V_per_m2": 0.31, "asymmetry": 0.0, "isotope": "25Mg", "quadrupole_coupling_size_MHz": 1.47, "highest_NQR_line_MHz": 0.44}, "Pt": {"Vzz_1e21_V_per_m2": -21.3, "asymmetry": 0.0, "Vzz_axis": "along c (towards a neighbouring Mg)"}, "Ge1": {"Vzz_1e21_V_per_m2": 1.21, "asymmetry": 0.0, "isotope": "73Ge", "quadrupole_coupling_size_MHz": 5.75, "highest_NQR_line_MHz": 0.958}, "Ge2": {"Vzz_1e21_V_per_m2": 1.93, "asymmetry": 0.0, "isotope": "73Ge", "quadrupole_coupling_size_MHz": 9.14, "highest_NQR_line_MHz": 1.52}}}, "ground_state": {"method": "r²SCAN", "program": "dft", "energy_above_hull_meV_per_atom": 68, "magnetic_order": "none"}, "notes_on_the_results": {"notes": ["By Löwdin's projections in the DFT code, Pt's d orbitals hold 9.49 electrons, and dxy + dx²−y² − (dxz + dyz)/2 − dz² is +0.01, with z along the axis of Vzz. These counts move charge from anions to cations, so they compare only between sites with like neighbours, and to about 0.03 electron. A positive imbalance makes Vzz more positive, but uneven p orbitals, which aren't counted, often outweigh it.", "The gradient at Pt is what is left of large parts that cancel.", "At Mg1, Mg2, Mg3, Mg4, Mg5, Mg6, Mg7, Ge1 and Ge2, a coarser mesh of k-points may change the gradient by up to a quarter, or by 0.04 × 10²¹ V/m² where it is small."]}, "run_times": {"this_property": ["r²SCAN single point with electric field gradients (10 atoms, 1,944 k-points): 93 s on 4 vCPUs (Intel Xeon).", "r²SCAN single point with electric field gradients on a coarser k-mesh as a check (10 atoms, 1,125 k-points): 46 s on 4 vCPUs (Intel Xeon).", "r²SCAN single point (10 atoms, 605 k-points): 43 s on 4 vCPUs (AMD EPYC).", "Together these used 12 vCPU-minutes."]}}